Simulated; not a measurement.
{"formula": "NaTl2RhCl6", "space_group": "Fm-3m", "property": "effective masses", "method": {"name": "r²SCAN+rVV10 without spin–orbit coupling or phonons, as the bare bands' conductivity masses, averaged over each edge's carriers at 300 K", "program": "The DFT code and BoltzTraP2 26.3.1"}, "notes": ["The distance to the next band is the least at one k-point, among the states within 0.1 eV of the edge.", "Spin–orbit coupling on its heavy atoms can change the masses markedly.", "Coordinates of k are in the reciprocal axes of the conventional cell.", "The remaining notes are on the crystal's structure and ground state.", "In our tests on compounds of Rh, Ir, Pd, Pt or Au with oxygen or a halogen, the gap in r²SCAN+rVV10 was typically 30 to 50% narrower than HSE06's, which may itself be too wide."], "caution": "Some of these results are doubtful; see the notes after them.", "values": {"electron_mass_mₑ": 0.79, "electron_density_of_states_mass_mₑ": 1.6, "effective_density_of_conduction_states_at_300_K_per_cm3": 5e+19, "conduction_bottom_at": "X", "distance_to_the_next_conduction_band_eV": 0.7, "hole_mass_mₑ": 3.1, "hole_density_of_states_mass_mₑ": 18, "effective_density_of_valence_states_at_300_K_per_cm3": 1.9e+21, "valence_top_at": "near k = (0.78, 0.44, 0.22)", "distance_to_the_next_valence_band_eV": 0.0}, "structure": {"cell": {"a": 9.951}, "sites": [["Na", "4a", 0, 0, 0], ["Tl", "8c", 0.25, 0.25, 0.25], ["Rh", "4b", 0.5, 0.5, 0.5], ["Cl", "24e", 0.2655, 0, 0]], "relaxed_in": "r²SCAN+rVV10", "starting_structure": "a calculated one from the Alexandria database"}, "ground_state": {"method": "r²SCAN+rVV10", "program": "dft", "energy_above_hull_meV_per_atom": 27, "magnetic_order": "none"}, "notes_on_the_results": {"notes": ["HSE06 puts the valence top at L, so the holes' masses may differ from these.", "The gap of these bands, 1.70 eV, is well under HSE06's with spin–orbit coupling, 2.88, but HSE06 can overstate the gaps of such compounds, so either may be the nearer."], "on_the_method": {"known_error": "We have no test on bands as narrow as its holes', whose masses depend strongly on the functional, and whose real carriers often hop as small polarons."}}, "run_times": {"this_property": ["r²SCAN+rVV10 single point with band energies, 3 runs (10 atoms, 4×4×4 k-mesh): from 4 s (bands at 16 k-points) to 9 s (bands at 1 k-point) on 4 vCPUs, summing to 22 s.", "r²SCAN+rVV10 single point with band energies, 4 runs (10 atoms, 4×4×4 k-mesh): from 5 s (bands at 214 k-points) to 14 s (bands at 320 k-points) on 16 vCPUs, summing to 34 s.", "BoltzTraP2, band interpolation and Boltzmann transport (10 atoms, 4 bands, 285 irreducible k-points): 8 s on 4 vCPUs (AMD EPYC).", "Together these used 11 vCPU-minutes."]}}